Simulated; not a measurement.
{"title": "Ligand swap with a co-reactant, on α-cristobalite SiO₂(101) with 4.9 single silanols per nm²: first GaCl₃ monomer binds at O–H and loses Cl as HCl; and in this step Sb(SiMe₃)₃ binds to the grafted group, whose Cl leaves with one SiMe₃", "sort": "ligand swap with a co-reactant", "process": "Steps of this sort occur in a co-reactant's half-cycle of atomic layer deposition. These molecules and this surface are one of many combinations that were calculated for comparison, and need not be a working process.", "equation": "O–GaCl₂* + Sb(SiMe₃)₃ → O–GaCl(Sb(SiMe₃)₂)* + SiMe₃Cl", "notation": "A star marks what is bound to the surface. The atoms before a grafted atom count the surface's hydrogens that its ligands have taken, and it may be bonded to more. SiMe₃ is trimethylsilyl.", "surface": "α-cristobalite SiO₂(101) with 4.9 single silanols per nm², carrying the product of O–H* + GaCl₃ → O–GaCl₂* + HCl. Its Ga atom is bonded to one O and one OH of the face's own", "molecules": ["GaCl₃, gallium trichloride", "Sb(SiMe₃)₃, tris(trimethylsilyl)antimony"], "series": [{"series": "on α-cristobalite SiO₂(101) with 4.9 single silanols per nm²: first MCl₃ binds at O–H and loses Cl as HCl; and in this step Sb(SiMe₃)₃ binds to the grafted group, whose Cl leaves with one SiMe₃", "what_changes": "the central atom M", "here": "Ga"}, {"series": "on α-cristobalite SiO₂(101) with 4.9 single silanols per nm²: first GaCl₃ monomer binds at O–H and loses Cl as HCl; and in this step a molecule binds to the grafted group, whose Cl leaves with one SiMe₃", "what_changes": "the molecule", "here": "Sb(SiMe₃)₃"}], "method": {"slab": "The slab was cut from the bulk crystal, with two sheets of tetrahedra. Its lowest layers are held at the bulk's places, and their cut bonds are capped with H. Its top was annealed with the learned potential PET-MAD-S 1.6, and r²SCAN+rVV10 then chose among several forms. The cell has r²SCAN+rVV10's own lattice constants. For this record DFT relaxed all but the 40 held atoms of the slab's 114 (GaSi₃₂H₁₅O₆₄Cl₂), in a periodic cell of 12.86 by 12.86 Å at 99° (1.63 nm²) that is 27.5 Å high.", "dft": "Plane-wave PAW DFT in our DFT code, with a cutoff of 540 eV (around which the plane waves fade out), the Γ point alone, Gaussian smearing of 0.01 eV and a dipole correction. Each gas is one molecule in a box, at the same cutoff. Structures were converged on r²SCAN+rVV10's own forces, to 0.03 eV/Å unless a doubt says otherwise, by our optimiser, in which a learned potential only chooses the next point. Each energy is then a single point with a search for lower electronic states, magnetic ones included. The values in HSE06-D3(BJ), rev-vdW-DF2, RPBE and ωB97M-V are such single points on r²SCAN+rVV10's structures, and not those methods' own minima or saddles. RPBE has no dispersion term, so can put a state that dispersion binds, as it does a large adsorbed molecule, far too high.", "search": "Paths were searched with the potential PET-MAD (PET-MAD-S 1.6, learned from r²SCAN without spin), with D3(BJ) added. From 2 choices of reacting atoms it relaxed 224 poses with the bonds half made, tried to climb from 35 of them to saddles, and drove the bonds from 20 other starts, and found 27 paths, repeats included. A second learned potential made 192 further searches for saddles and relaxed 200 poses of the adsorbed gas. 10 of the lowest paths were then tried in DFT. The record gives one that runs downhill from the gas if there is one, and otherwise the lowest, preferring those without side reactions. Each saddle has a negative curvature in DFT, and was followed down on both sides. A lower path, or another reaction altogether, may exist. Any barrier between the gas and the path's start wasn't searched for in DFT.", "zero_point_terms": "They are harmonic, from the vibrations of 12 atoms at and around the reacting bonds, with all the others held. Each is for r²SCAN+rVV10's own states, and needn't suit a method whose value is between others. None is given for a value whose free molecule isn't wholly among those atoms.", "warnings": "The optimiser's points go through the program's interface for dynamics, which can warn of a trajectory's energy whenever the search jumps to an unrelated structure. A real change of electronic state at a given structure shows against its single point, and is then listed as a doubt."}, "known_errors": ["This sort of step hasn't been checked against measurements. Where 17 of our saddles' energies from the gas were set against experiments, mostly for small molecules on silicon and metals, r²SCAN+rVV10 was off by 0.38 eV on average (70% of their mean size), and too low in 16. On the same structures the error was 0.30 eV (55%) in rev-vdW-DF2, 0.28 eV (51%) in RPBE.", "In 97 random steps of this kind, searched with one potential, a second search with twice the tries found a path more than 0.1 eV lower, or one with no barrier, in 16, where barriers averaged 0.9 eV. Three slower ones hadn't ended, and neither search can find a mechanism that wasn't among its routes.", "On our structures, mostly of non-metals, VASP's single points repeated 133 of r²SCAN+rVV10's barriers to 0.008 eV on average (1% of their mean size), and 159 reaction energies to 0.012 eV (1%). A finer k-mesh moved such values by under 0.01 eV on average (under 1%), and by 0.17 eV at most.", "Energies are electronic ones, extrapolated to no smearing, with no zero-point, thermal or entropy terms and no spin–orbit coupling. They hold for this slab and coverage, and the slab's size wasn't varied for this case."], "reacting_bonds": {"site_and_mechanism": "through a ring of four atoms", "bonds_to_form": ["Ga112–Sb115", "Si117–Cl113"], "bonds_to_break": ["Sb115–Si117"], "bonds_free_to_break_or_stay": ["Ga112–Cl113"]}, "outcome": "One saddle was found on the path.", "values": [{"quantity": "barrier"}, {"quantity": "saddle's energy from the gas"}, {"quantity": "reverse barrier"}, {"quantity": "adsorption energy", "definition": "The energy of the adsorbed complex less that of the reactants apart. It's negative where the gas binds. The value includes a change of the surface's own, in which O105–Ga112 parted. Only places near the reacting sites were searched.", "eV": {"r²SCAN+rVV10": -1.44, "HSE06-D3(BJ)": -1.71, "rev-vdW-DF2": -1.37, "RPBE": -0.25, "ωB97M-V": -1.5}, "agreement": "The slab's 4 methods with dispersion agree on the sign, and span 0.34 eV, or 24% of r²SCAN+rVV10's value. RPBE, without dispersion, has the same sign as r²SCAN+rVV10."}, {"quantity": "reaction energy", "definition": "The energy of the products apart less that of the reactants apart. It's negative where the step releases energy. The surface after was relaxed from this path's end, and may not be in its lowest form.", "eV": {"r²SCAN+rVV10": -0.55, "HSE06-D3(BJ)": -0.62, "rev-vdW-DF2": -0.65, "RPBE": -0.26, "ωB97M-V": -0.61}, "agreement": "The slab's 4 methods with dispersion agree on the sign, and span 0.10 eV, or 18% of r²SCAN+rVV10's value. RPBE, without dispersion, has the same sign as r²SCAN+rVV10."}, {"quantity": "reaction energy to the lowest product found", "definition": "The same equation's energy, to the lowest product of a separate search over sites and conformers, which a learned potential proposed and DFT relaxed. No path to that product was calculated. This case's series take this value. Its route or site, before it relaxed: through a ring of four atoms. In it Ga112 is bonded to O98, O105, Cl114 and Sb115; Sb115 is bonded to Ga112, Si130 and Si143.", "eV": {"r²SCAN+rVV10": -1.01, "HSE06-D3(BJ)": -1.08, "rev-vdW-DF2": -1.02, "RPBE": -0.54, "ωB97M-V": -1.06}, "agreement": "The slab's 4 methods with dispersion agree on the sign, and span 0.07 eV, or 7% of r²SCAN+rVV10's value. RPBE, without dispersion, has the same sign as r²SCAN+rVV10."}, {"quantity": "reaction energy before anything leaves", "definition": "The energy of the path's end less that of the reactants apart.", "eV": {"r²SCAN+rVV10": -1.23, "HSE06-D3(BJ)": -1.4, "rev-vdW-DF2": -1.24, "RPBE": 0.21, "ωB97M-V": -1.37}, "agreement": "The slab's 4 methods with dispersion agree on the sign, and span 0.17 eV, or 14% of r²SCAN+rVV10's value. RPBE, without dispersion, has the opposite sign to r²SCAN+rVV10."}, {"quantity": "desorption energy of what leaves", "definition": "The energy of the products apart less that of the path's end. It includes the surface's relaxation afterwards, and no barrier to it was searched for.", "eV": {"r²SCAN+rVV10": 0.68, "HSE06-D3(BJ)": 0.78, "rev-vdW-DF2": 0.59, "RPBE": -0.46, "ωB97M-V": 0.76}, "agreement": "The slab's 4 methods with dispersion agree on the sign, and span 0.19 eV, or 28% of r²SCAN+rVV10's value. RPBE, without dispersion, has the opposite sign to r²SCAN+rVV10."}], "notes": ["No rate is given, since the barrier or the vibrations that were calculated don't support one."], "states": {"about": "All of these are r²SCAN+rVV10's, unless a key names another method. An atom's number is its place in the cell, and a bonded neighbour is any atom within about 1.3 times the sum of the covalent radii, which at a saddle can be a mere contact. Energies count from the surface before the step, with any arriving gas far away. An imaginary wavenumber is from DFT's curvature along a direction that the optimiser's model gave, so its size is a lower limit. A slab's gap and edges are those of the whole thin slab at its k-points, surface states and underside included, so they aren't the material's own. Where a molecule has no bound empty level, its LUMO is a state of its box. The dipole is the whole cell's, and is positive where its positive end is on top.", "in_order": [{"state": "the surface before the step", "is": "a minimum", "lengths_Å": {"Ga112–Cl113": 2.15}, "bonded_neighbours_Å": {"Ga112": "O98 1.79, O105 2.03, Cl114 2.14, Cl113 2.15", "Cl113": "Ga112 2.15"}, "bader_charges_e": {"Ga112": 1.83, "Cl113": -0.6}, "gap_eV": {"r²SCAN+rVV10": 6.23, "HSE06-D3(BJ)": 7.24}, "band_edges_from_the_vacuum_eV": {"r²SCAN+rVV10": {"highest_filled": -8.42, "lowest_empty": -2.18}, "HSE06-D3(BJ)": {"highest_filled": -9.17, "lowest_empty": -1.93}}, "dipole_e_Å": -0.34}, {"state": "the arriving gas", "is": "a molecule of Si₃SbC₉H₂₇", "lengths_Å": {"Sb115–Si117": 2.58}, "bonded_neighbours_Å": {"Sb115": "Si117 2.58, Si143 2.58, Si130 2.58", "Si117": "C118 1.88, C116 1.88, C119 1.88, Sb115 2.58"}, "bader_charges_e": {"Sb115": -0.41, "Si117": 2.31}, "homo_lumo_gap_eV": {"r²SCAN+rVV10": 4.91, "HSE06-D3(BJ)": 4.94}}, {"state": "the adsorbed complex", "is": "a minimum off the path, the lowest that was found with the gas whole, which may lie at another site", "energy_eV": -1.44, "lengths_Å": {"Sb115–Si117": 2.58, "Sb115–Ga112": 2.62, "H124–Si84": 2.93}, "bonded_neighbours_Å": {"Si84": "O79 1.62, O88 1.62, O60 1.62, O108 1.64", "Ga112": "O98 1.79, Cl113 2.19, Cl114 2.24, Sb115 2.62", "Sb115": "Si130 2.57, Si117 2.58, Si143 2.59, Ga112 2.62", "Si117": "C118 1.85, C119 1.87, C116 1.87, Sb115 2.58", "H124": "C118 1.09"}, "bader_charges_e": {"Si84": 3.35, "Ga112": 1.49, "Sb115": -0.66, "Si117": 2.54, "H124": 0.04, "sum over the atoms from the gas": 0.57}, "gap_eV": {"r²SCAN+rVV10": 5.07, "HSE06-D3(BJ)": 5.69}, "dipole_e_Å": 1.19, "other_bonds_since_the_reactants": "O105–Ga112 parted"}, {"state": "the path's start", "is": "a minimum", "energy_eV": -1.41, "lengths_Å": {"Ga112–Sb115": 2.62, "Si117–Cl113": 4.01, "Sb115–Si117": 2.58, "Ga112–Cl113": 2.2}, "other_bonds_since_the_reactants": "O105–Ga112 parted"}, {"state": "the saddle", "is": "a saddle", "energy_eV": -0.15, "lengths_Å": {"Ga112–Sb115": 2.55, "Si117–Cl113": 2.56, "Sb115–Si117": 3.19, "Ga112–Cl113": 2.33}, "angles_deg": {"Si117–Sb115–Ga112": 86, "Cl113–Ga112–Sb115": 91, "Sb115–Si117–Cl113": 74, "Ga112–Cl113–Si117": 108}, "imaginary_wavenumber_per_cm": 112, "bonded_neighbours_Å": {"Ga112": "O98 1.79, Cl114 2.24, Cl113 2.33, Sb115 2.55", "Cl113": "Ga112 2.33, Si117 2.56", "Sb115": "Ga112 2.55, Si143 2.58, Si130 2.59, Si117 3.19", "Si117": "C116 1.86, C118 1.86, C119 1.88, Cl113 2.56, Sb115 3.19"}, "bader_charges_e": {"Ga112": 1.33, "Cl113": -0.65, "Sb115": -0.5, "Si117": 2.66}, "gap_eV": {"r²SCAN+rVV10": 3.0, "HSE06-D3(BJ)": 3.54}, "dipole_e_Å": 1.02, "other_bonds_since_the_reactants": "O105–Ga112 parted"}, {"state": "the path's end", "is": "a minimum", "energy_eV": -1.23, "lengths_Å": {"Ga112–Sb115": 2.55, "Si117–Cl113": 2.14, "Sb115–Si117": 4.77, "Ga112–Cl113": 2.79}, "bonded_neighbours_Å": {"Ga112": "O98 1.78, Cl114 2.25, Cl113 2.79, Sb115 2.55", "Cl113": "Si117 2.14, Ga112 2.79", "Sb115": "Ga112 2.55, Si130 2.60, Si143 2.60", "Si117": "C118 1.85, C119 1.85, C116 1.85, Cl113 2.14"}, "bader_charges_e": {"Ga112": 1.18, "Cl113": -0.78, "Sb115": -0.33, "Si117": 2.94}, "gap_eV": {"r²SCAN+rVV10": 3.81, "HSE06-D3(BJ)": 4.39}, "dipole_e_Å": 0.62, "other_bonds_since_the_reactants": "O105–Ga112 parted"}, {"state": "the surface after the step", "is": "a minimum", "lengths_Å": {"Ga112–Sb115": 2.52}, "bonded_neighbours_Å": {"Ga112": "O98 1.77, Cl114 2.23, Sb115 2.52", "Sb115": "Ga112 2.52, Si130 2.61, Si143 2.61"}, "bader_charges_e": {"Ga112": 1.13, "Sb115": -0.31}, "gap_eV": {"r²SCAN+rVV10": 3.91, "HSE06-D3(BJ)": 4.51}, "band_edges_from_the_vacuum_eV": {"r²SCAN+rVV10": {"highest_filled": -5.87, "lowest_empty": -1.96}, "HSE06-D3(BJ)": {"highest_filled": -6.2, "lowest_empty": -1.69}}, "dipole_e_Å": 0.57, "other_bonds_since_the_reactants": "O105–Ga112 parted"}, {"state": "the leaving gas", "is": "a molecule of SiC₃H₉Cl", "lengths_Å": {"Si117–Cl113": 2.08}, "bonded_neighbours_Å": {"Cl113": "Si117 2.08", "Si117": "C118 1.86, C116 1.86, C119 1.86, Cl113 2.08"}, "bader_charges_e": {"Cl113": -0.81, "Si117": 2.95}, "homo_lumo_gap_eV": {"r²SCAN+rVV10": 7.09, "HSE06-D3(BJ)": 7.36}}]}, "structures": {"about": "Positions in Å of the reacting groups and the atoms that hold them, with the vacuum along +z. The slab is periodic in its plane, so two bonded atoms may be printed a cell apart. The minima and saddles are r²SCAN+rVV10's.", "the path's start": "O98 1.19 11.25 13.91; Ga112 1.76 11.08 15.60; Cl113 3.02 9.30 15.87; Cl114 2.90 12.94 16.10; Sb115 -0.10 10.95 17.43; C116 2.66 10.10 19.62; Si117 0.94 9.48 19.28; C118 0.94 7.72 18.67; C119 -0.15 9.65 20.80; H120 3.29 10.03 18.73; H121 3.12 9.50 20.41; H122 2.66 11.14 19.95; H123 -0.07 7.36 18.46; H124 1.38 7.07 19.42; H125 1.53 7.63 17.75; H126 -1.18 9.39 20.59; H127 -0.13 10.67 21.19; H128 0.22 8.99 21.59; C129 0.78 13.83 19.43; Si130 -0.69 13.25 18.44; C131 -2.18 12.97 19.53; C132 -1.08 14.42 17.05; H133 0.59 14.84 19.80; H134 0.96 13.19 20.29; H135 1.68 13.86 18.82; H136 -3.05 12.64 18.95; H137 -1.99 12.23 20.31; H138 -2.46 13.91 20.02; H139 -1.38 15.39 17.47; H140 -0.22 14.59 16.40; H141 -1.91 14.06 16.43; C142 -1.28 8.58 15.21; Si143 -2.14 9.77 16.35; C144 -3.12 8.88 17.66; C145 -3.09 11.23 15.67; H146 -0.56 7.98 15.77; H147 -2.01 7.90 14.76; H148 -0.75 9.09 14.41; H149 -3.96 8.37 17.17; H150 -2.53 8.12 18.17; H151 -3.53 9.56 18.41; H152 -4.02 10.90 15.18; H153 -2.51 11.80 14.95; H154 -3.37 11.89 16.49", "the saddle": "O98 1.19 11.27 13.89; Ga112 1.63 11.14 15.62; Cl113 3.13 9.36 15.75; Cl114 2.87 12.96 16.05; Sb115 0.34 10.26 17.63; C116 3.60 8.04 18.64; Si117 2.21 7.69 17.45; C118 2.56 6.45 16.11; C119 0.75 6.97 18.38; H120 4.53 8.25 18.11; H121 3.73 7.16 19.27; H122 3.37 8.89 19.28; H123 1.84 6.53 15.30; H124 2.46 5.44 16.53; H125 3.56 6.57 15.68; H126 -0.14 6.89 17.76; H127 0.50 7.53 19.28; H128 1.04 5.95 18.66; C129 1.33 12.99 19.81; Si130 -0.19 12.49 18.83; C131 -1.64 12.18 19.97; C132 -0.61 13.80 17.57; H133 1.15 13.94 20.32; H134 1.59 12.24 20.56; H135 2.18 13.12 19.14; H136 -2.53 11.88 19.41; H137 -1.42 11.39 20.70; H138 -1.88 13.09 20.52; H139 -0.88 14.73 18.10; H140 0.24 14.02 16.92; H141 -1.46 13.52 16.95; C142 -1.22 8.42 15.14; Si143 -1.85 9.58 16.45; C144 -2.94 8.67 17.68; C145 -2.73 11.11 15.84; H146 -0.52 7.68 15.56; H147 -2.05 7.87 14.70; H148 -0.70 8.95 14.34; H149 -3.82 8.30 17.15; H150 -2.43 7.81 18.12; H151 -3.27 9.32 18.49; H152 -3.65 10.83 15.33; H153 -2.12 11.69 15.14; H154 -2.99 11.76 16.68", "the path's end": "O98 1.18 11.20 13.93; Ga112 1.31 11.20 15.71; Cl113 2.65 8.78 15.42; Cl114 2.87 12.78 16.07; Sb115 0.03 10.60 17.83; C116 4.15 7.46 17.88; Si117 2.90 7.00 16.58; C118 3.50 5.71 15.39; C119 1.25 6.54 17.29; H120 5.08 7.80 17.42; H121 4.38 6.60 18.51; H122 3.77 8.26 18.52; H123 2.84 5.66 14.52; H124 3.48 4.73 15.88; H125 4.51 5.91 15.05; H126 0.57 6.21 16.51; H127 0.79 7.37 17.84; H128 1.40 5.71 17.99; C129 0.80 13.77 19.39; Si130 -0.63 13.04 18.44; C131 -2.13 12.87 19.56; C132 -1.05 14.15 16.99; H133 0.54 14.77 19.75; H134 1.05 13.15 20.26; H135 1.69 13.85 18.76; H136 -2.99 12.44 19.03; H137 -1.92 12.24 20.42; H138 -2.43 13.85 19.93; H139 -1.35 15.14 17.37; H140 -0.19 14.30 16.34; H141 -1.88 13.76 16.40; C142 -1.29 8.60 15.23; Si143 -2.04 9.76 16.49; C144 -3.10 8.80 17.69; C145 -3.02 11.19 15.79; H146 -0.55 7.95 15.71; H147 -2.06 7.98 14.79; H148 -0.79 9.14 14.42; H149 -3.95 8.38 17.14; H150 -2.55 7.96 18.13; H151 -3.49 9.42 18.49; H152 -3.92 10.83 15.30; H153 -2.44 11.77 15.07; H154 -3.33 11.87 16.59"}, "run_times": ["search for the lowest product with the learned potential PET-MAD and D3(BJ), 2 runs (116 to 154 atoms): 344 to 635 s each on 16 vCPUs (AMD EPYC, Intel Xeon).", "first guesses at the step's saddles with the learned potential PET-MAD and D3(BJ), 2 runs (116 to 154 atoms): 373 to 565 s each on 16 vCPUs (AMD EPYC).", "relaxations with a learned potential, and not DFT, 3 runs (114 to 154 atoms): 28 to 49 s each on one shared H100.", "checks of the proposed structures with the learned potential PET-MAD and D3(BJ), 3 runs (116 to 154 atoms): 46 to 480 s each on 8 vCPUs (AMD EPYC, Intel Xeon).", "r²SCAN+rVV10 relaxation in our DFT code, with the learned potential PET-MAD choosing the steps, 15 runs (112 to 154 atoms): 25 to 171 s each on 16 vCPUs (AMD EPYC, Intel Xeon).", "r²SCAN+rVV10 single point in our DFT code, with a search for lower electronic states, 18 runs (112 to 154 atoms): 40 to 403 s each on 16 vCPUs (AMD EPYC, Intel Xeon, Intel Xeon 6975P-C).", "r²SCAN+rVV10 relaxation of a molecule in our DFT code, with the learned potential PET-MAD choosing the steps, 2 runs (4 to 14 atoms): 26 to 35 s each on 8 vCPUs (AMD EPYC, Intel Xeon).", "r²SCAN+rVV10 single point of a molecule in our DFT code, with a search for lower electronic states, 2 runs (4 to 14 atoms): 29 to 45 s each on 8 vCPUs (AMD EPYC 9755, Intel Xeon).", "search for the step's paths with the learned potential PET-MAD and D3(BJ) (154 atoms): 13,113 s on 16 vCPUs (AMD EPYC).", "searches for saddles and their ends with a learned potential, and not DFT, 3 runs (154 atoms): 37 to 259 s each on one shared H100.", "turning groups about their bonds, with no energies: 3 s on 4 vCPUs (AMD EPYC).", "r²SCAN+rVV10 relaxation of a molecule in our DFT code, with the learned potential PET-MAD choosing the steps (40 atoms): 32 s on 16 vCPUs (AMD EPYC).", "r²SCAN+rVV10 single point of a molecule in our DFT code, with a search for lower electronic states (40 atoms): 91 s on 16 vCPUs (Intel Xeon).", "r²SCAN+rVV10 search for saddles and their ends in our DFT code, with the learned potential PET-MAD choosing the steps (154 atoms): 1,577 s on 16 vCPUs (AMD EPYC).", "rev-vdW-DF2 single point in our DFT code, with a search for lower electronic states, 2 runs (114 to 140 atoms): 72 to 175 s each on 16 vCPUs (Intel Xeon).", "RPBE single point in our DFT code, with a search for lower electronic states, 2 runs (114 to 140 atoms): 39 to 120 s each on 16 vCPUs (AMD EPYC, Intel Xeon).", "HSE06-D3(BJ) single point in our DFT code, with a search for lower electronic states, 2 runs (114 to 140 atoms): 16 to 21 s each on one H100.", "ωB97M-V single point in our DFT code, with a search for lower electronic states, 2 runs (114 to 140 atoms): 28 to 32 s each on one H100.", "rev-vdW-DF2 single point of a molecule in our DFT code, with a search for lower electronic states (40 atoms): 25 s on 16 vCPUs (AMD EPYC).", "RPBE single point of a molecule in our DFT code, with a search for lower electronic states (40 atoms): 51 s on 16 vCPUs (Intel Xeon).", "HSE06-D3(BJ) single point of a molecule in our DFT code, with a search for lower electronic states (40 atoms): 102 s on 16 vCPUs (AMD EPYC).", "ωB97M-V single point of a molecule in our DFT code, with a search for lower electronic states (40 atoms): 185 s on 16 vCPUs (AMD EPYC).", "rev-vdW-DF2 single point of a molecule in our DFT code, with a search for lower electronic states (14 atoms): 50 s on 8 vCPUs (AMD EPYC 9755).", "RPBE single point of a molecule in our DFT code, with a search for lower electronic states (14 atoms): 15 s on 8 vCPUs (AMD EPYC 9755).", "HSE06-D3(BJ) single point of a molecule in our DFT code, with a search for lower electronic states (14 atoms): 49 s on 8 vCPUs (AMD EPYC 9755).", "ωB97M-V single point of a molecule in our DFT code, with a search for lower electronic states (14 atoms): 134 s on 8 vCPUs (AMD EPYC 9755).", "rev-vdW-DF2 single points on 4 structures in our DFT code, with a search for lower electronic states (154 atoms): 436 s on 16 vCPUs (Intel Xeon).", "RPBE single points on 4 structures in our DFT code, with a search for lower electronic states (154 atoms): 217 s on 16 vCPUs (Intel Xeon).", "HSE06-D3(BJ) single points on 4 structures in our DFT code, with a search for lower electronic states (154 atoms): 59 s on one H100.", "ωB97M-V single points on 4 structures in our DFT code, with a search for lower electronic states (154 atoms): 149 s on one H100.", "r²SCAN+rVV10 force constants by finite differences in our DFT code, 6 runs (40 to 154 atoms): 293 to 1,263 s each on 16 vCPUs (AMD EPYC, Intel Xeon).", "r²SCAN+rVV10 force constants by finite differences in our DFT code (14 atoms): 299 s on 8 vCPUs (AMD EPYC 9755)."]}